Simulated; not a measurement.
{"formula": "Rb2YGaSi4O12", "space_group": "C2/c", "property": "refractive index and optical absorption", "method": {"name": "r²SCAN by independent particles, moved to HSE06's gap, without excitons, local fields, phonons or spin–orbit coupling", "program": "dft", "known_error": "In our tests on 54 crystals with direct gaps over 1.2 eV, it missed the refractive index measured below the gap by 3% on average, while Abbe numbers were about a quarter too high, and absorption near the edge was often only half the measured."}, "notes": ["The remaining notes are on the crystal's structure and ground state.", "The gap in r²SCAN is typically 20 to 30% too narrow, by our tests."], "values": {"refractive_index_at_long_wavelengths": 1.58, "electronic_permittivity": 2.49, "refractive_index_at_589_nm": 1.59, "refractive_index_at_589_nm_by_polarisation": {"at 21° from a": 1.58, "along b": 1.59, "at 54° from c": 1.59}, "birefringence_at_long_wavelengths": 0.01, "birefringence_at_589_nm": 0.01, "abbe_number": 69, "onset_of_direct_absorption_at_1_per_μm_eV": 6.79, "onset_above_band_gap_eV": 0.79, "onset_of_direct_absorption_at_10_per_μm_eV": 7.87, "direct_absorption_at_589_nm_per_μm": 0, "efficiency_of_an_ideal_solar_cell_0.5_μm_thick_by_direct_absorption_percent": 0.0}, "structure": {"cell": {"a": 26.933, "b": 7.27, "c": 14.881, "beta": 123.23}, "sites": [["Rb", "8f", 0.0352, 0.2341, 0.4537], ["Rb", "8f", 0.191, 0.006, 0.9654], ["Y", "8f", 0.2312, 0.2178, 0.7503], ["Ga", "8f", 0.0696, 0.2017, 0.7253], ["Si", "8f", 0.0623, 0.2732, 0.922], ["Si", "8f", 0.1198, 0.1402, 0.161], ["Si", "8f", 0.1634, 0.4758, 0.2973], ["Si", "8f", 0.1686, 0.4707, 0.5102], ["O", "8f", 0.0054, 0.3298, 0.6204], ["O", "8f", 0.0667, 0.1384, 0.8405], ["O", "8f", 0.0724, 0.0081, 0.1632], ["O", "8f", 0.0928, 0.1569, 0.0327], ["O", "8f", 0.0981, 0.4639, 0.9411], ["O", "8f", 0.1132, 0.3425, 0.2031], ["O", "8f", 0.1416, 0.3107, 0.7733], ["O", "8f", 0.1734, 0.2927, 0.5777], ["O", "8f", 0.1786, 0.4044, 0.4138], ["O", "8f", 0.1878, 0.0749, 0.2272], ["O", "8f", 0.2124, 0.3623, 0.0763], ["O", "8f", 0.2228, 0.4807, 0.2968]], "relaxed_in": "r²SCAN", "starting_structure": "a measured one from the Crystallography Open Database"}, "ground_state": {"method": "r²SCAN", "program": "dft", "energy_above_hull_meV_per_atom": 0, "magnetic_order": "none"}, "notes_on_the_results": {"notes": ["Every transition is moved up by 1.07 eV, which makes the least direct gap 6.00 eV, as in HSE06. That is also its band gap.", "The transition across r²SCAN's least direct gap, at Γ, is weak: its Kane energy 2|p|²/m is 0.07 eV, as a mean over polarisations. That is summed over the 2 transitions within about 0.03 eV of the lowest. The first transition at that point whose mean Kane energy is 1 eV or more lies 1.80 eV higher.", "Direct absorption that is under 1 per μm, but can still matter in a thick piece, begins at the least direct gap of 6.00 eV.", "Some polarisation reaches 1 per μm at 6.65 eV, and at 6.89 eV all of them do, a spread of 0.24 eV. The first polarisation lies at 8° from a and the last at 49° from c, 66° apart.", "Up to 13 eV, the mean ε₂, smoothed by 0.1 eV, has a peak of 2.3 at 11.2 eV.", "The onsets share the error of HSE06's gap. In our tests on crystals other than halides to which it gave 4 to 6 eV, HSE06 missed 14 measured band gaps by 0.4 eV on average, nearly always too narrow, and 28 edges of absorption by as much, either way."]}, "run_times": {"this_property": ["HSE06 single point with band energies (80 atoms, 9 k-points, bands at 1 k-point): 91 s on 32 vCPUs (Intel Xeon).", "r²SCAN single point with independent-particle optics (80 atoms, 24 k-points, 12-point k-mesh for the optics, 532 bands, k·p interpolation between the k-points): 3.5 min on 16 vCPUs (Intel Xeon).", "r²SCAN single point with independent-particle optics (80 atoms, 24 k-points, 1 k-point for the optics, 175 empty bands): 88 s on 16 vCPUs (Intel Xeon).", "Together these used 2.1 vCPU-hours."]}}